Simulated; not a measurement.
{"formula": "La3Ni2Al7", "space_group": "R-3m", "property": "optical response and colour of a metal", "method": {"name": "r²SCAN", "program": "dft", "known_error": "In our tests on 21 metals, its reflectance near 633 nm missed the measured one by 4 percentage points in the median, but by 19 to 28 in copper, TiN and AuAl₂, and in an earlier test by 38 in VN."}, "notes": ["The spectrum is that of independent particles, without local fields or spin–orbit coupling. The free electrons' damping isn't calculated, but taken as 0.1 eV. The transitions between bands are smeared by 0.1 eV, and their lifetimes, which would smooth peaks and dips, are left out.", "A reflectance is a flat surface's at normal incidence, and the colour is that of its mirror reflection in daylight. They and ε are means over polarisations. The film is free-standing and has that mean ε, and the sunlight is AM1.5G. The sphere is far smaller than the wavelength, and a value for a range is a mean over photon energy.", "r²SCAN misplaces the f levels of La, so the transitions from or to them are unreliable.", "The lowest plasmon is taken as the first energy at which ε₁ rises through zero with an ε₂ under 2, or under 5 if that zero is sharp. The strongest peak of energy loss can lie far higher. Over 8 eV ε₁ often grazes zero, so the plasmon can be many eV wide, and another zero could have counted. Its energy hasn't been tested against measurement."], "values": {"unscreened_plasma_energy_of_free_electrons_eV": 3.83, "least_unscreened_plasma_energy_over_polarisations_eV": 3.66, "polarisation_of_plasmon_and_onset": "none, as they are those of the mean ε", "lowest_plasmon_eV": 13.63, "interband_onset_eV": null, "reflectance_percent": {"450 nm": 59, "550 nm": 60, "633 nm": 58, "650 nm": 58}, "permittivity_at_633_nm": {"ε1": 0.58, "ε2": 27}, "interband_ε2": {"0.5 eV": 62, "0.75 eV": 44, "1 eV": 32, "1.25 eV": 28, "1.5 eV": 26, "2 eV": 27, "3 eV": 15, "5 eV": 8.4}, "colour_CIELAB": {"L*": 82, "a*": -2, "b*": 1, "C*": 2}, "sunlight_absorbed_by_an_opaque_piece_percent": 39, "daylight_through_a_10_nm_film_percent": 17, "width_of_hyperbolic_range_eV": 0.0, "absorption_of_a_small_sphere_in_water_um2_per_um3": {"400 to 700 nm": 13, "700 to 1350 nm": 4.8}, "mean_interband_ε2_from_800_to_2500_nm": 36}, "structure": {"cell": {"a": 5.588, "c": 26.017}, "sites": [["La", "3a", 0, 0, 0], ["La", "6c", 0, 0, 0.1456], ["Ni", "6c", 0, 0, 0.3359], ["Al", "3b", 0, 0, 0.5], ["Al", "18h", 0.1644, 0.8356, 0.2602]], "relaxed_in": "r²SCAN", "starting_structure": "a calculated one from the Alexandria database"}, "ground_state": {"method": "r²SCAN", "program": "dft", "energy_above_hull_meV_per_atom": 27, "magnetic_order": "none"}, "notes_on_the_results": {"notes": ["The free electrons' plasma energy is 3.83 eV (3.9 across c and 3.7 along c). The mean ε₁ first rises through zero at 1.20 eV, but with an ε₂ of 29 that is too damped to count as a plasmon. The lowest zero that is sharp, or has little loss, is the plasmon at 13.63 eV.", "The mean ε₂ of the transitions between bands is already over 1 at 0.3 eV, the lowest energy that is looked at, so no onset is given. A clear window, in which it stays under 1 just above the plasmon, is looked for only where the plasmon lies under 5 eV.", "At 633 nm, by axis, ε is 1.3 + 27i across c and −0.93 + 28i along c. Depending on the polarisation, it reflects 57% across c and 60% along c, a contrast of 2 points by the unrounded values.", "The absorption of a small sphere of it in water has no strong, clear peak between 0.5 and 5 eV, but rises to 64 μm² per μm³ by 5 eV. The sphere's plasmon needs ε₁ near −3.5 and a small ε₂.", "From 1.17 eV to 1.33 eV, ε₁ is negative for one polarisation and positive for another, and that is the widest of several such stretches. But to count as hyperbolic it has to be larger in size than ε₂ in both, and no such range is 0.05 eV wide. Within that stretch it comes nearest at 1.23 eV, where ε is 1.1 + 28i across c and −1.1 + 31i along c."]}, "run_times": {"this_property": ["r²SCAN single point with independent-particle optics (12 atoms, 256 k-points, 161 bands, k·p interpolation between the k-points): 3.0 min on 4 vCPUs (Intel Xeon)."]}}